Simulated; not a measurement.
{"step": "CHCHCHCO* → CCHCHCO* + H*", "face": "Rh(111)", "about": "Part of a network of reactions for the thermal atomic layer deposition of Rh on itself. The slab was cut from the crystal at rev-vdW-DF2's lattice (a = 3.811 Å), and is 6.6 Å thick, with its lowest 50% of atoms held. In rev-vdW-DF2's tests of this slab with Cl, CO and an adatom, a finer k-mesh than the energies' moved an energy of adsorption by up to 0.01 eV (0.6%), a wider cell (where the site was the same) by 0.04 eV (2.1%), and more held layers by 0.06 eV (3.0%), where the percentages are of those energies' mean size. The clean slab has no moment in rev-vdW-DF2, but r²SCAN+rVV10 has a magnetic state that is 3 meV an atom lower, which isn't used.", "method": "Plane-wave PAW DFT in our DFT code. rev-vdW-DF2 made the structures and vibrations, from starts that learned potentials proposed, and r²SCAN+rVV10, optB88-vdW and RPBE are single points on those structures. optB88-vdW is close kin to rev-vdW-DF2, so their agreement shows little, and RPBE has no dispersion, so it binds large fragments too weakly. A star marks what is adsorbed. Each fragment is alone in its cell on a clean face, where a film that grows is crowded and rough. Energies are electronic, with no zero-point energy unless they say so. The slab is Rh64, with its lowest 32 atoms held, in a cell of 1.01 nm² by 22.5 Å, with a dipole correction. Its k-mesh is 2×2 shifted for structures and 3×3 shifted for energies, which are extrapolated from a Gaussian smearing of 0.2 eV. Each energy had a search for lower electronic states. rev-vdW-DF2's also tested for a magnet, and the other methods have spin only where it found one. Wavenumbers are with the slab held still, so by the reduced mass the stretch of a bond to one of its atoms is too low, by up to about half where that atom is much the lighter. Reactants and products are each at their lowest found, and apart, from runs that aren't among those timed here. Atoms count as bonded within 1.22 times the sum of their covalent radii plus 0.1 Å, and hollows of different stacking aren't told apart.", "search": "The learned potential PET-MAD began 18 scans and 40 guesses with the bonds half made, and refined the lowest, which it also tried at 24 other places. Another learned potential climbed from 32 copies of the lowest tops. DFT tried 3 of the lowest paths, and a lower one may exist. Moves between sites and conformers are taken to be faster than the step. One calculator jumped between all these structures, which is the likely cause of any warning on its trajectory's energy.", "known_errors": ["Against 15 barriers of small molecules on Ru, Rh, Ir and NiAl, derived from measurements (three are those of functionals that match molecular beams, one of them RPBE), the mean absolute error was 0.41 eV (46% of the mean size) in rev-vdW-DF2, 0.50 (55%) in r²SCAN+rVV10, 0.35 (39%) in optB88-vdW and 0.16 (18%) in RPBE. On average rev-vdW-DF2 put the 7 from the gas 0.56 eV (77%) too low, the 5 splittings on the surface 0.29 eV (31%) too low and the 3 recombinations 0.28 eV (22%) too high. In rev-vdW-DF2, 29 differences between them of over 0.2 eV (0.87 on average) were 58% off, and 86% had the right sign. So rev-vdW-DF2 missed our pass mark (0.2 eV and 25%, with differences under 50% off and 85% right in sign). RPBE met it. Trends between faces are barely tested. No measured case had a halogen, a precursor or a large ligand, or was on Mo or a silicide.", "A random 162 steps were searched again on PET-MAD alone, about three times as hard and from another seed. In rev-vdW-DF2 its top was over 0.1 eV lower (about 14% of a typical barrier) in 24, and that much higher in 11. Only 10 of the lower ones were converged saddles that lead to the products, and those were at most 0.5 eV lower.", "As a test of the program alone, VASP made r²SCAN+rVV10 single points on the same structures for 1099 steps of smaller fragments without spin. Its barriers differed from our DFT code's by a mean 0.004 eV (0.6% of their mean size), and by at most 0.03."], "outcome": "The top is a saddle that was converged on DFT's forces, with a negative curvature along its mode. DFT relaxations from its two sides gave the structures before and after it. Those could stop at 0.05 eV/Å, so either may be a shelf and no true minimum.", "top_above_the_reactants_eV": {"rev-vdW-DF2": 0.29, "r²SCAN+rVV10": 0.28, "optB88-vdW": 0.34, "RPBE": 0.33, "range": "0.06 eV, 19% of their mean size (0.06 eV without RPBE)"}, "reaction_energy_eV": {"rev-vdW-DF2": -0.3, "r²SCAN+rVV10": -0.36, "optB88-vdW": -0.26, "RPBE": -0.27, "range": "0.10 eV, 34% of their mean size (0.10 eV without RPBE)", "signs": "agree"}, "rates": {"about": "By transition-state theory, at kT/h over the highest in free energy of the top and the two sides, with no tunnelling, diffusion or count of equivalent paths. Where two fragments meet, a constant is per site, and is to be multiplied by both coverages. The adsorbate's atoms vibrate harmonically on a rigid slab, with imaginary modes and those under 50 cm⁻¹ raised to that, which understates the entropy of what is loosely bound.", "°C": [200, 300, 400], "forward": {"rev-vdW-DF2_zero_point_change_to_the_top_eV": -0.11, "rev-vdW-DF2_prefactor_over_the_top_at_300_°C_per_s": "9.2e+12", "log10_rate_constant_per_s": {"rev-vdW-DF2": [10.9, 11.3, 11.6], "r²SCAN+rVV10": [11.1, 11.5, 11.8], "optB88-vdW": [10.4, 10.9, 11.3], "RPBE": [10.5, 11.0, 11.4], "range": [0.7, 0.6, 0.5], "range_without_RPBE": [0.7, 0.6, 0.5]}}, "backward": {"rev-vdW-DF2_zero_point_change_to_the_top_eV": -0.02, "rev-vdW-DF2_prefactor_over_the_top_at_300_°C_per_s": "1.2e+13", "log10_rate_constant_per_s": {"rev-vdW-DF2": [6.8, 8.0, 8.8], "r²SCAN+rVV10": [6.4, 7.6, 8.5], "optB88-vdW": [6.8, 7.9, 8.7], "RPBE": [6.8, 7.9, 8.8], "range": [0.4, 0.4, 0.3], "range_without_RPBE": [0.4, 0.4, 0.3]}}}, "in_rev-vdW-DF2": {"apart": {"CHCHCHCO*": "C to 3 Rh (×2); C to 1 Rh (×2); O to 1 Rh", "CCHCHCO*": "C to 3 Rh (×2); C to 1 Rh (×2); O to 1 Rh", "H*": "H to 3 Rh"}, "along_the_path": {"before": {"eV_against_the_top_on_the_structures_mesh": -0.25, "parting_C1–H2_Å": 1.14, "bonded": "C to 3 Rh (×2); C to 1 Rh (×2); O to 1 Rh"}, "top": {"eV_against_the_top_on_the_structures_mesh": 0.0, "parting_C1–H2_Å": 1.56, "bonded": "C to 3 Rh (×2); H to 1 Rh; C to 1 Rh (×2); O to 1 Rh"}, "after": {"eV_against_the_top_on_the_structures_mesh": -0.59, "parting_C1–H2_Å": 3.16, "bonded": "C to 3 Rh (×2); H to 3 Rh; C to 1 Rh (×2); O to 1 Rh"}}, "at_the_top": {"bonds_to_the_slab_Å": {"C1–Rh(s)": [1.97, 2.0, 2.05], "H2–Rh(s)": [1.64], "C3–Rh(s)": [2.2], "C5–Rh(s)": [2.28], "C7–Rh(s)": [2.09, 2.17, 2.41], "O8–Rh(s)": [2.11]}, "own_bonds_Å": {"C1–C3": 1.43, "C3–H4": 1.09, "C3–C5": 1.46, "C5–H6": 1.09, "C5–C7": 1.45, "C7–O8": 1.28}, "bader_charge_e": -0.64, "bader_charges_e": {"C1": -0.31, "H2": 0.02, "C3": -0.04, "H4": 0.08, "C5": -0.05, "H6": 0.08, "C7": 0.59, "O8": -1.01}, "work_function_eV": {"clean": 5.43, "with_it": 4.98}, "d_band_centre_of_the_bonded_atoms_when_clean_eV": -1.77, "largest_move_of_a_slab_atom_Å": 0.18, "wavenumbers_cm-1": "770i 151 211 237 322 339 355 370 447 503 529 555 705 763 839 973 1037 1145 1252 1315 1409 1843 3064 3077", "structure_Å": "C1 0.00 0.00 1.30; H2 1.26 -0.78 1.78; C3 -1.15 -0.17 2.13; H4 -1.29 -1.01 2.82; C5 -1.96 1.04 2.24; H6 -2.73 1.14 3.01; C7 -1.32 2.20 1.67; O8 -1.39 3.41 2.07; Rh(s) -1.40 -0.80 0.04; Rh(s) 1.39 -0.78 0.15; Rh(s) 0.02 1.65 0.17; Rh(s) -2.72 1.56 0.16; Rh(s) -1.34 3.98 0.04"}}, "run_times": ["a search for a fragment's poses with the learned potential PET-MAD (72 atoms): 479 s on 16 vCPUs (Intel Xeon).", "a search for a step's saddles with the learned potential PET-MAD (72 atoms): 496 s on 16 vCPUs (AMD EPYC).", "rev-vdW-DF2 search for a saddle and its ends in our DFT code, with the learned potential PET-MAD choosing the steps (72 atoms): 1,234 s on 16 vCPUs (Intel Xeon).", "rev-vdW-DF2 relaxation of a slab in our DFT code (64 atoms): 27 s on 16 vCPUs (AMD EPYC).", "rev-vdW-DF2 single point on a slab in our DFT code, with a search for lower electronic states, 3 runs (64 to 72 atoms): 21 to 748 s each on 16 vCPUs (AMD EPYC, Intel Xeon).", "r²SCAN+rVV10 single point on a slab in our DFT code, with a search for lower electronic states, 2 runs (64 to 72 atoms): 103 to 319 s each on 16 vCPUs (AMD EPYC, Intel Xeon).", "optB88-vdW single point on a slab in our DFT code, with a search for lower electronic states, 2 runs (64 to 72 atoms): 43 to 107 s each on 16 vCPUs (AMD EPYC, Intel Xeon).", "RPBE single point on a slab in our DFT code, with a search for lower electronic states, 2 runs (64 to 72 atoms): 26 to 102 s each on 16 vCPUs (AMD EPYC, Intel Xeon).", "searches for saddles and their ends with a learned potential, and not DFT (72 atoms): 14 s on one shared H100.", "rev-vdW-DF2 force constants of an adsorbate by finite differences in our DFT code, 2 runs (72 atoms): 272 to 375 s each on 16 vCPUs (AMD EPYC, Intel Xeon)."]}